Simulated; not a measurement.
{"material": "amorphous Ge₀.₆Mg₀.₄O₁.₃₇N₀.₁₅ on GaN", "family": "amorphous insulators on GaN and silicon carbide", "design": {"channel": "GaN", "host": "Ge", "guest": "Mg", "share": 0.4, "nitrogen": 0.1}, "what": "one periodic stack of amorphous Ge₀.₆Mg₀.₄O₁.₃₇N₀.₁₅ and GaN(0001), with two interfaces", "formula": "Ga120Mg20Ge30H18N128O77", "method": "Quenched from the melt with the learned potential PET-MAD, and partly relaxed in r²SCAN with the channel's inner planes held. The barriers use this stack's line-up, HSE06 edges for the channel, and dielectric-dependent PBE0 edges for the vibrating glass. The channel is two mirrored halves, whose backs are capped with hydrogen and face each other across a gap.", "check_against_measurements": {"summary": "Barriers for holes were compared with 18 photoemission values from three groups, mostly of simple oxides on GaN. A change of insulator within one group's values was 0.63 eV off, against 1.03 eV for predicting no change, but among the metal oxides alone it was hardly better than predicting no change. Barriers for electrons failed the same check (1.6 eV off, no better than no change), and oxynitrides, the interface's own dipole and the other properties are unchecked.", "properties": {"barrier for holes": {"bar": "missed, with an error in a change of 0.63 eV, where 0.5 was allowed and predicting no change gives 1.03", "least_change_taken_as_resolved": "0.65 eV"}}, "failed": {"barrier for electrons": "an error in a change of 1.63 eV, against a bar of 0.50 and 1.60 for predicting no change"}}, "known_limit": "Against 12 measured cases on GaN and SiC, ten of this method's conduction edges were within about 0.8 eV, as often high as low. MgO's was about 3 eV too low, and that of an oxide of Al and Ti 1.5 eV too high. So a change in the barrier for electrons between insulators was no better than predicting none.", "caveats": ["By our own rule, a cell is partly crystallised if its cations' strongest Bragg peak is over half a perfect crystal's. Glassy ones have 0.15 to 0.4 of it, and some lie between.", "The hybrid's gaps of these glasses can miss those of real films by about 2 eV either way. Silica's is 9.9 eV against a measured 8.9 (Afanas'ev and Stesmans, 2000), and MgO's barriers on GaN are 2.3 eV for holes and 0.1 for electrons, against a measured 1.2 and 2.8 (Supardan and colleagues, 2019)."], "quench_ps": 13.8, "partly_crystallised": false, "strongest_bragg_peak_of_the_cations": 0.186, "barriers_ev": {"electrons": 1.641, "holes": 0.701}, "r2scan_gap_at_one_k_point_ev": 1.311, "largest_force_left_ev_angstrom": 0.453, "structure_from_learned_potential": {"lattice_angstrom": [[9.567, 5.524, 0.0], [-9.567, 5.524, 0.0], [0.0, 0.0, 47.156]], "sites_fractional": [["Ga", 0.9982, 0.4963, 0.5929], ["Ga", 0.1648, 0.8291, 0.5968], ["Ga", 0.0072, 0.0024, 0.5956], ["Ga", 0.1684, 0.3316, 0.5979], ["Ga", 0.3369, 0.6701, 0.5929], ["Ga", 0.3382, 0.1727, 0.5967], ["Ga", 0.5021, 0.5035, 0.5933], ["Ga", 0.6683, 0.8366, 0.5942], ["Ga", 0.5049, 0.0053, 0.5958], ["Ga", 0.6651, 0.3357, 0.5934], ["Ga", 0.829, 0.6682, 0.5976], ["Ga", 0.8356, 0.1711, 0.5927], ["N", 0.1669, 0.6675, 0.581], ["N", 0.3326, 0.9995, 0.5843], ["N", 0.17, 0.1684, 0.5817], ["N", 0.331, 0.4996, 0.5818], ["N", 0.5031, 0.8387, 0.5811], ["N", 0.4999, 0.336, 0.5802], ["N", 0.6689, 0.6706, 0.5812], ["N", 0.8386, 0.0021, 0.5823], ["N", 0.6664, 0.168, 0.5799], ["N", 0.8341, 0.5054, 0.5821], ["N", 0.9997, 0.8313, 0.5831], ["N", 0.0067, 0.3339, 0.5807], ["Ga", 0.1667, 0.6673, 0.5397], ["Ga", 0.3331, 0.0001, 0.5411], ["Ga", 0.1675, 0.1675, 0.5405], ["Ga", 0.332, 0.4988, 0.5401], ["Ga", 0.5007, 0.8346, 0.5397], ["Ga", 0.4995, 0.3331, 0.5395], ["Ga", 0.6674, 0.6669, 0.5398], ["Ga", 0.8346, 0.0002, 0.5401], ["Ga", 0.6662, 0.1666, 0.5393], ["Ga", 0.8332, 0.5013, 0.5402], ["Ga", 0.9998, 0.8326, 0.5408], ["Ga", 0.002, 0.3334, 0.5397], ["N", 0.0, 0.5, 0.5263], ["N", 0.1667, 0.8333, 0.5263], ["N", 0.0, 0.0, 0.5263], ["N", 0.1667, 0.3333, 0.5263], ["N", 0.3333, 0.6667, 0.5263], ["N", 0.3333, 0.1667, 0.5263], ["N", 0.5, 0.5, 0.5263], ["N", 0.6667, 0.8333, 0.5263], ["N", 0.5, 0.0, 0.5263], ["N", 0.6667, 0.3333, 0.5263], ["N", 0.8333, 0.6667, 0.5263], ["N", 0.8333, 0.1667, 0.5263], ["Ga", 0.0, 0.5, 0.4848], ["Ga", 0.1667, 0.8333, 0.4848], ["Ga", 0.0, 0.0, 0.4848], ["Ga", 0.1667, 0.3333, 0.4848], ["Ga", 0.3333, 0.6667, 0.4848], ["Ga", 0.3333, 0.1667, 0.4848], ["Ga", 0.5, 0.5, 0.4848], ["Ga", 0.6667, 0.8333, 0.4848], ["Ga", 0.5, 0.0, 0.4848], ["Ga", 0.6667, 0.3333, 0.4848], ["Ga", 0.8333, 0.6667, 0.4848], ["Ga", 0.8333, 0.1667, 0.4848], ["N", 0.1667, 0.6667, 0.4713], ["N", 0.3333, 1.0, 0.4713], ["N", 0.1667, 0.1667, 0.4713], ["N", 0.3333, 0.5, 0.4713], ["N", 0.5, 0.8333, 0.4713], ["N", 0.5, 0.3333, 0.4713], ["N", 0.6667, 0.6667, 0.4713], ["N", 0.8333, 1.0, 0.4713], ["N", 0.6667, 0.1667, 0.4713], ["N", 0.8333, 0.5, 0.4713], ["N", 0.0, 0.8333, 0.4713], ["N", 1.0, 0.3333, 0.4713], ["Ga", 0.1667, 0.6667, 0.4298], ["Ga", 0.3333, 1.0, 0.4298], ["Ga", 0.1667, 0.1667, 0.4298], ["Ga", 0.3333, 0.5, 0.4298], ["Ga", 0.5, 0.8333, 0.4298], ["Ga", 0.5, 0.3333, 0.4298], ["Ga", 0.6667, 0.6667, 0.4298], ["Ga", 0.8333, 1.0, 0.4298], ["Ga", 0.6667, 0.1667, 0.4298], ["Ga", 0.8333, 0.5, 0.4298], ["Ga", 0.0, 0.8333, 0.4298], ["Ga", 1.0, 0.3333, 0.4298], ["N", 0.0, 0.5, 0.4162], ["N", 0.1667, 0.8333, 0.4162], ["N", 0.0, 0.0, 0.4162], ["N", 0.1667, 0.3333, 0.4162], ["N", 0.3333, 0.6667, 0.4162], ["N", 0.3333, 0.1667, 0.4162], ["N", 0.5, 0.5, 0.4162], ["N", 0.6667, 0.8333, 0.4162], ["N", 0.5, 0.0, 0.4162], ["N", 0.6667, 0.3333, 0.4162], ["N", 0.8333, 0.6667, 0.4162], ["N", 0.8333, 0.1667, 0.4162], ["Ga", 0.0, 0.5, 0.3747], ["Ga", 0.1667, 0.8333, 0.3747], ["Ga", 0.0, 0.0, 0.3747], ["Ga", 0.1667, 0.3333, 0.3747], ["Ga", 0.3333, 0.6667, 0.3747], ["Ga", 0.3333, 0.1667, 0.3747], ["Ga", 0.5, 0.5, 0.3747], ["Ga", 0.6667, 0.8333, 0.3747], ["Ga", 0.5, 0.0, 0.3747], ["Ga", 0.6667, 0.3333, 0.3747], ["Ga", 0.8333, 0.6667, 0.3747], ["Ga", 0.8333, 0.1667, 0.3747], ["N", 0.1667, 0.6667, 0.3611], ["N", 0.3333, 1.0, 0.3611], ["N", 0.1667, 0.1667, 0.3611], ["N", 0.3333, 0.5, 0.3611], ["N", 0.5, 0.8333, 0.3611], ["N", 0.5, 0.3333, 0.3611], ["N", 0.6667, 0.6667, 0.3611], ["N", 0.8333, 1.0, 0.3611], ["N", 0.6667, 0.1667, 0.3611], ["N", 0.8333, 0.5, 0.3611], ["N", 0.0, 0.8333, 0.3611], ["N", 1.0, 0.3333, 0.3611], ["H", 0.3333, 1.0, 0.3395], ["H", 0.1667, 0.1667, 0.3395], ["H", 0.3333, 0.5, 0.3395], ["H", 0.5, 0.8333, 0.3395], ["H", 0.6667, 0.6667, 0.3395], ["H", 0.6667, 0.1667, 0.3395], ["H", 0.8333, 0.5, 0.3395], ["H", 0.0, 0.8333, 0.3395], ["H", 1.0, 0.3333, 0.3395], ["Ga", 0.0031, 0.5008, 0.0009], ["Ga", 0.1674, 0.8371, 0.0003], ["Ga", 0.9964, 0.9899, 0.001], ["Ga", 0.1682, 0.3365, 0.9992], ["Ga", 0.3352, 0.6704, 0.0008], ["Ga", 0.3425, 0.169, 0.9985], ["Ga", 0.4984, 0.5042, 0.0009], ["Ga", 0.6693, 0.8338, 0.9977], ["Ga", 0.5031, 0.0091, 0.0051], ["Ga", 0.6795, 0.3635, 0.9971], ["Ga", 0.8337, 0.6623, 0.9978], ["Ga", 0.8386, 0.1615, 0.998], ["N", 0.1702, 0.6701, 0.013], ["N", 0.3352, 0.0021, 0.0151], ["N", 0.1692, 0.1658, 0.0107], ["N", 0.3322, 0.5027, 0.0144], ["N", 0.5037, 0.8396, 0.0127], ["N", 0.5044, 0.3388, 0.0125], ["N", 0.6685, 0.6691, 0.0126], ["N", 0.831, 0.9979, 0.0142], ["N", 0.674, 0.1794, 0.0087], ["N", 0.8426, 0.5042, 0.0159], ["N", 0.9983, 0.8258, 0.0148], ["N", 0.9996, 0.3298, 0.013], ["Ga", 0.1666, 0.6672, 0.0549], ["Ga", 0.3321, 0.9999, 0.0561], ["Ga", 0.167, 0.1665, 0.054], ["Ga", 0.333, 0.4999, 0.0554], ["Ga", 0.5011, 0.8329, 0.0552], ["Ga", 0.501, 0.3339, 0.0545], ["Ga", 0.6683, 0.6677, 0.0543], ["Ga", 0.8326, 0.9994, 0.055], ["Ga", 0.6701, 0.1709, 0.0544], ["Ga", 0.8345, 0.501, 0.0558], ["Ga", 0.9988, 0.831, 0.0553], ["Ga", 0.0, 0.3328, 0.0546], ["N", 0.0, 0.5, 0.0686], ["N", 0.1667, 0.8333, 0.0686], ["N", 0.0, 0.0, 0.0686], ["N", 0.1667, 0.3333, 0.0686], ["N", 0.3333, 0.6667, 0.0686], ["N", 0.3333, 0.1667, 0.0686], ["N", 0.5, 0.5, 0.0686], ["N", 0.6667, 0.8333, 0.0686], ["N", 0.5, 0.0, 0.0686], ["N", 0.6667, 0.3333, 0.0686], ["N", 0.8333, 0.6667, 0.0686], ["N", 0.8333, 0.1667, 0.0686], ["Ga", 0.0, 0.5, 0.1102], ["Ga", 0.1667, 0.8333, 0.1102], ["Ga", 0.0, 0.0, 0.1102], ["Ga", 0.1667, 0.3333, 0.1102], ["Ga", 0.3333, 0.6667, 0.1102], ["Ga", 0.3333, 0.1667, 0.1102], ["Ga", 0.5, 0.5, 0.1102], ["Ga", 0.6667, 0.8333, 0.1102], ["Ga", 0.5, 0.0, 0.1102], ["Ga", 0.6667, 0.3333, 0.1102], ["Ga", 0.8333, 0.6667, 0.1102], ["Ga", 0.8333, 0.1667, 0.1102], ["N", 0.1667, 0.6667, 0.1237], ["N", 0.3333, 1.0, 0.1237], ["N", 0.1667, 0.1667, 0.1237], ["N", 0.3333, 0.5, 0.1237], ["N", 0.5, 0.8333, 0.1237], ["N", 0.5, 0.3333, 0.1237], ["N", 0.6667, 0.6667, 0.1237], ["N", 0.8333, 1.0, 0.1237], ["N", 0.6667, 0.1667, 0.1237], ["N", 0.8333, 0.5, 0.1237], ["N", 0.0, 0.8333, 0.1237], ["N", 1.0, 0.3333, 0.1237], ["Ga", 0.1667, 0.6667, 0.1652], ["Ga", 0.3333, 1.0, 0.1652], ["Ga", 0.1667, 0.1667, 0.1652], ["Ga", 0.3333, 0.5, 0.1652], ["Ga", 0.5, 0.8333, 0.1652], ["Ga", 0.5, 0.3333, 0.1652], ["Ga", 0.6667, 0.6667, 0.1652], ["Ga", 0.8333, 1.0, 0.1652], ["Ga", 0.6667, 0.1667, 0.1652], ["Ga", 0.8333, 0.5, 0.1652], ["Ga", 0.0, 0.8333, 0.1652], ["Ga", 1.0, 0.3333, 0.1652], ["N", 0.0, 0.5, 0.1788], ["N", 0.1667, 0.8333, 0.1788], ["N", 0.0, 0.0, 0.1788], ["N", 0.1667, 0.3333, 0.1788], ["N", 0.3333, 0.6667, 0.1788], ["N", 0.3333, 0.1667, 0.1788], ["N", 0.5, 0.5, 0.1788], ["N", 0.6667, 0.8333, 0.1788], ["N", 0.5, 0.0, 0.1788], ["N", 0.6667, 0.3333, 0.1788], ["N", 0.8333, 0.6667, 0.1788], ["N", 0.8333, 0.1667, 0.1788], ["Ga", 0.0, 0.5, 0.2203], ["Ga", 0.1667, 0.8333, 0.2203], ["Ga", 0.0, 0.0, 0.2203], ["Ga", 0.1667, 0.3333, 0.2203], ["Ga", 0.3333, 0.6667, 0.2203], ["Ga", 0.3333, 0.1667, 0.2203], ["Ga", 0.5, 0.5, 0.2203], ["Ga", 0.6667, 0.8333, 0.2203], ["Ga", 0.5, 0.0, 0.2203], ["Ga", 0.6667, 0.3333, 0.2203], ["Ga", 0.8333, 0.6667, 0.2203], ["Ga", 0.8333, 0.1667, 0.2203], ["N", 0.1667, 0.6667, 0.2339], ["N", 0.3333, 1.0, 0.2339], ["N", 0.1667, 0.1667, 0.2339], ["N", 0.3333, 0.5, 0.2339], ["N", 0.5, 0.8333, 0.2339], ["N", 0.5, 0.3333, 0.2339], ["N", 0.6667, 0.6667, 0.2339], ["N", 0.8333, 1.0, 0.2339], ["N", 0.6667, 0.1667, 0.2339], ["N", 0.8333, 0.5, 0.2339], ["N", 0.0, 0.8333, 0.2339], ["N", 1.0, 0.3333, 0.2339], ["H", 0.3333, 1.0, 0.2555], ["H", 0.1667, 0.1667, 0.2555], ["H", 0.3333, 0.5, 0.2555], ["H", 0.5, 0.8333, 0.2555], ["H", 0.6667, 0.6667, 0.2555], ["H", 0.6667, 0.1667, 0.2555], ["H", 0.8333, 0.5, 0.2555], ["H", 0.0, 0.8333, 0.2555], ["H", 1.0, 0.3333, 0.2555], ["Mg", 0.0308, 0.8639, 0.8948], ["Ge", 0.7745, 0.3982, 0.7634], ["N", 0.387, 0.1191, 0.7844], ["Mg", 0.0077, 0.8327, 0.66], ["O", 0.8566, 0.8749, 0.6773], ["O", 0.8348, 0.2077, 0.6302], ["Ge", 0.2389, 0.5564, 0.7098], ["Ge", 0.6387, 0.9622, 0.777], ["O", 0.1016, 0.757, 0.8663], ["O", 0.3171, 0.4035, 0.9142], ["O", 0.3868, 0.7927, 0.8662], ["O", 0.219, 0.8479, 0.8127], ["O", 0.75, 0.241, 0.6795], ["Mg", 0.2769, 0.8613, 0.714], ["Ge", 0.6627, 0.748, 0.8449], ["O", 0.9928, 0.4885, 0.9619], ["Ge", 0.6817, 0.1956, 0.6459], ["Mg", 0.6252, 0.5661, 0.9364], ["O", 0.4594, 0.6584, 0.9149], ["O", 0.921, 0.6555, 0.8184], ["O", 0.5021, 0.5139, 0.6321], ["Ge", 0.1797, 0.2326, 0.9092], ["Ge", 0.8473, 0.014, 0.7005], ["O", 0.6608, 0.9469, 0.6992], ["O", 0.1662, 0.869, 0.9627], ["O", 0.6261, 0.0957, 0.7595], ["O", 0.788, 0.1827, 0.8705], ["O", 0.7173, 0.9149, 0.857], ["O", 0.1719, 0.3862, 0.9608], ["O", 0.9757, 0.4638, 0.8717], ["O", 0.8565, 0.1564, 0.7244], ["O", 0.2458, 0.4753, 0.861], ["O", 0.5785, 0.6884, 0.6827], ["N", 0.184, 0.317, 0.6399], ["Ge", 0.8433, 0.963, 0.9449], ["O", 0.6294, 0.5665, 0.761], ["Ge", 0.1662, 0.64, 0.6459], ["O", 0.4114, 0.3921, 0.6849], ["O", 0.5566, 0.9289, 0.8096], ["O", 0.4978, 0.6255, 0.8595], ["Ge", 0.2115, 0.9586, 0.7807], ["O", 0.137, 0.6309, 0.7216], ["Ge", 0.3729, 0.362, 0.6482], ["O", 0.1548, 0.5381, 0.6753], ["Mg", 0.8722, 0.0611, 0.8799], ["O", 0.8776, 0.1325, 0.9593], ["O", 0.9064, 0.3492, 0.764], ["Mg", 0.9809, 0.3173, 0.9392], ["Ge", 0.1457, 0.4328, 0.7931], ["O", 0.3567, 0.675, 0.9606], ["O", 0.6506, 0.8324, 0.6334], ["O", 0.3947, 0.7959, 0.6927], ["O", 0.5413, 0.0244, 0.6359], ["N", 0.6607, 0.836, 0.9562], ["Ge", 0.3569, 0.6315, 0.8795], ["O", 0.0917, 0.2737, 0.7721], ["O", 0.0473, 0.9355, 0.854], ["Ge", 0.134, 0.1183, 0.8462], ["Ge", 0.915, 0.1956, 0.7595], ["Ge", 0.3316, 0.5078, 0.9437], ["O", 0.8891, 0.9439, 0.9102], ["O", 0.7324, 0.3934, 0.8595], ["Ge", 0.0755, 0.6252, 0.8898], ["O", 0.4696, 0.5036, 0.9621], ["O", 0.2643, 0.2113, 0.8214], ["Mg", 0.3895, 0.9496, 0.8886], ["Ge", 0.2683, 0.3039, 0.709], ["O", 0.6254, 0.4713, 0.9039], ["Ge", 0.0924, 0.1443, 0.6578], ["Ge", 0.0843, 0.6424, 0.756], ["Mg", 0.7513, 0.6119, 0.7933], ["O", 0.7562, 0.6714, 0.8612], ["O", 0.1047, 0.8606, 0.6984], ["Ge", 0.7121, 0.751, 0.6571], ["O", 0.9056, 0.5843, 0.7576], ["Mg", 0.663, 0.1429, 0.7146], ["O", 0.1355, 0.781, 0.6377], ["Ge", 0.0578, 0.8151, 0.8288], ["Mg", 0.6447, 0.0391, 0.8456], ["Mg", 0.4549, 0.2037, 0.8277], ["Mg", 0.3727, 0.4447, 0.8364], ["Ge", 0.8002, 0.3307, 0.8862], ["O", 0.3352, 0.7017, 0.6321], ["N", 0.6356, 0.3145, 0.7377], ["O", 0.8185, 0.6972, 0.6377], ["O", 0.3575, 0.2052, 0.6352], ["Mg", 0.3835, 0.8749, 0.83], ["O", 0.1775, 0.5896, 0.7773], ["O", 0.9669, 0.6503, 0.915], ["O", 0.0288, 0.2456, 0.9037], ["N", 0.814, 0.3421, 0.9231], ["Mg", 0.0504, 0.3432, 0.8587], ["O", 0.4366, 0.0488, 0.7215], ["Ge", 0.5241, 0.7689, 0.7125], ["O", 0.576, 0.8203, 0.7535], ["O", 0.4731, 0.059, 0.8512], ["Mg", 0.8845, 0.4666, 0.8272], ["O", 0.822, 0.0545, 0.7826], ["O", 0.0609, 0.9315, 0.7996], ["O", 0.6554, 0.3247, 0.6317], ["O", 0.3568, 0.3184, 0.74], ["O", 0.3918, 0.1454, 0.9622], ["O", 0.7302, 0.4054, 0.7985], ["O", 0.5149, 0.3953, 0.8428], ["O", 0.1504, 0.3687, 0.7111], ["Mg", 0.4988, 0.6241, 0.7722], ["O", 0.3206, 0.4685, 0.7968], ["Mg", 0.9686, 0.3323, 0.6626], ["Ge", 0.0919, 0.9901, 0.7175], ["O", 0.0018, 0.1554, 0.8476], ["Ge", 0.2471, 0.0216, 0.9424], ["N", 0.3985, 0.5992, 0.7276], ["O", 0.0194, 0.4932, 0.6317], ["O", 0.0453, 0.0003, 0.6348], ["O", 0.1572, 0.1201, 0.9379], ["O", 0.2305, 0.1798, 0.8786], ["Ge", 0.6426, 0.489, 0.8682], ["Ge", 0.4928, 0.1475, 0.753], ["Ge", 0.8677, 0.5064, 0.9407], ["O", 0.6473, 0.7051, 0.8091], ["O", 0.4873, 0.939, 0.9234], ["O", 0.9264, 0.901, 0.967], ["O", 0.2131, 0.6154, 0.9052], ["O", 0.1923, 0.8269, 0.7556], ["N", 0.7517, 0.5316, 0.9646], ["N", 0.1723, 0.1349, 0.6916], ["Ge", 0.5036, 0.8085, 0.9377], ["O", 0.2347, 0.9571, 0.9082], ["O", 0.0264, 0.4033, 0.8197], ["Mg", 0.5531, 0.4459, 0.7302], ["Mg", 0.2603, 0.2362, 0.7764], ["Mg", 0.4994, 0.8449, 0.6556], ["O", 0.9412, 0.1408, 0.6729], ["O", 0.9277, 0.9681, 0.7274], ["O", 0.1738, 0.0499, 0.7504]]}, "structure_after_r2scan": {"lattice_angstrom": [[9.567, 5.524, 0.0], [-9.567, 5.524, 0.0], [0.0, 0.0, 47.156]], "sites_fractional": [["Ga", 0.9963, 0.4949, 0.5929], ["Ga", 0.1624, 0.8277, 0.5969], ["Ga", 0.0053, 0.0012, 0.5957], ["Ga", 0.1658, 0.3295, 0.5982], ["Ga", 0.335, 0.6694, 0.5933], ["Ga", 0.3362, 0.1708, 0.5968], ["Ga", 0.4999, 0.5017, 0.5939], ["Ga", 0.6657, 0.8348, 0.5948], ["Ga", 0.5031, 0.0038, 0.596], ["Ga", 0.6634, 0.3348, 0.5935], ["Ga", 0.8269, 0.6669, 0.5977], ["Ga", 0.8337, 0.1702, 0.593], ["N", 0.1653, 0.6666, 0.581], ["N", 0.3308, 0.998, 0.5842], ["N", 0.1684, 0.1671, 0.5817], ["N", 0.3291, 0.4988, 0.5821], ["N", 0.5014, 0.8375, 0.5813], ["N", 0.4983, 0.335, 0.5802], ["N", 0.6664, 0.6691, 0.5814], ["N", 0.8362, 0.0008, 0.5826], ["N", 0.6645, 0.167, 0.58], ["N", 0.8324, 0.5043, 0.5821], ["N", 0.9978, 0.8302, 0.5831], ["N", 0.0047, 0.3325, 0.5807], ["Ga", 0.1666, 0.6673, 0.5398], ["Ga", 0.333, 1.0, 0.5412], ["Ga", 0.1673, 0.1675, 0.5406], ["Ga", 0.3317, 0.4987, 0.5404], ["Ga", 0.5006, 0.8346, 0.5399], ["Ga", 0.4993, 0.3331, 0.5397], ["Ga", 0.6671, 0.6668, 0.5401], ["Ga", 0.8342, 0.0001, 0.5404], ["Ga", 0.6659, 0.1665, 0.5394], ["Ga", 0.8329, 0.5013, 0.5403], ["Ga", 0.9996, 0.8325, 0.5409], ["Ga", 0.0019, 0.3332, 0.5398], ["N", 0.0, 0.5, 0.5263], ["N", 0.1667, 0.8333, 0.5263], ["N", 0.0, 0.0, 0.5263], ["N", 0.1667, 0.3333, 0.5263], ["N", 0.3333, 0.6667, 0.5263], ["N", 0.3333, 0.1667, 0.5263], ["N", 0.5, 0.5, 0.5263], ["N", 0.6667, 0.8333, 0.5263], ["N", 0.5, 0.0, 0.5263], ["N", 0.6667, 0.3333, 0.5263], ["N", 0.8333, 0.6667, 0.5263], ["N", 0.8333, 0.1667, 0.5263], ["Ga", 0.0, 0.5, 0.4848], ["Ga", 0.1667, 0.8333, 0.4848], ["Ga", 0.0, 0.0, 0.4848], ["Ga", 0.1667, 0.3333, 0.4848], ["Ga", 0.3333, 0.6667, 0.4848], ["Ga", 0.3333, 0.1667, 0.4848], ["Ga", 0.5, 0.5, 0.4848], ["Ga", 0.6667, 0.8333, 0.4848], ["Ga", 0.5, 0.0, 0.4848], ["Ga", 0.6667, 0.3333, 0.4848], ["Ga", 0.8333, 0.6667, 0.4848], ["Ga", 0.8333, 0.1667, 0.4848], ["N", 0.1667, 0.6667, 0.4713], ["N", 0.3333, 1.0, 0.4713], ["N", 0.1667, 0.1667, 0.4713], ["N", 0.3333, 0.5, 0.4713], ["N", 0.5, 0.8333, 0.4713], ["N", 0.5, 0.3333, 0.4713], ["N", 0.6667, 0.6667, 0.4713], ["N", 0.8333, 1.0, 0.4713], ["N", 0.6667, 0.1667, 0.4713], ["N", 0.8333, 0.5, 0.4713], ["N", 0.0, 0.8333, 0.4713], ["N", 1.0, 0.3333, 0.4713], ["Ga", 0.1667, 0.6667, 0.4298], ["Ga", 0.3333, 1.0, 0.4298], ["Ga", 0.1667, 0.1667, 0.4298], ["Ga", 0.3333, 0.5, 0.4298], ["Ga", 0.5, 0.8333, 0.4298], ["Ga", 0.5, 0.3333, 0.4298], ["Ga", 0.6667, 0.6667, 0.4298], ["Ga", 0.8333, 1.0, 0.4298], ["Ga", 0.6667, 0.1667, 0.4298], ["Ga", 0.8333, 0.5, 0.4298], ["Ga", 0.0, 0.8333, 0.4298], ["Ga", 1.0, 0.3333, 0.4298], ["N", 0.0, 0.5, 0.4162], ["N", 0.1667, 0.8333, 0.4162], ["N", 0.0, 0.0, 0.4162], ["N", 0.1667, 0.3333, 0.4162], ["N", 0.3333, 0.6667, 0.4162], ["N", 0.3333, 0.1667, 0.4162], ["N", 0.5, 0.5, 0.4162], ["N", 0.6667, 0.8333, 0.4162], ["N", 0.5, 0.0, 0.4162], ["N", 0.6667, 0.3333, 0.4162], ["N", 0.8333, 0.6667, 0.4162], ["N", 0.8333, 0.1667, 0.4162], ["Ga", 0.0, 0.5, 0.3747], ["Ga", 0.1667, 0.8333, 0.3747], ["Ga", 0.0, 0.0, 0.3747], ["Ga", 0.1667, 0.3333, 0.3747], ["Ga", 0.3333, 0.6667, 0.3747], ["Ga", 0.3333, 0.1667, 0.3747], ["Ga", 0.5, 0.5, 0.3747], ["Ga", 0.6667, 0.8333, 0.3747], ["Ga", 0.5, 0.0, 0.3747], ["Ga", 0.6667, 0.3333, 0.3747], ["Ga", 0.8333, 0.6667, 0.3747], ["Ga", 0.8333, 0.1667, 0.3747], ["N", 0.1667, 0.6667, 0.3611], ["N", 0.3333, 1.0, 0.3611], ["N", 0.1667, 0.1667, 0.3611], ["N", 0.3333, 0.5, 0.3611], ["N", 0.5, 0.8333, 0.3611], ["N", 0.5, 0.3333, 0.3611], ["N", 0.6667, 0.6667, 0.3611], ["N", 0.8333, 1.0, 0.3611], ["N", 0.6667, 0.1667, 0.3611], ["N", 0.8333, 0.5, 0.3611], ["N", 0.0, 0.8333, 0.3611], ["N", 1.0, 0.3333, 0.3611], ["H", 0.3333, 1.0, 0.3395], ["H", 0.1667, 0.1667, 0.3395], ["H", 0.3333, 0.5, 0.3395], ["H", 0.5, 0.8333, 0.3395], ["H", 0.6667, 0.6667, 0.3395], ["H", 0.6667, 0.1667, 0.3395], ["H", 0.8333, 0.5, 0.3395], ["H", 0.0, 0.8333, 0.3395], ["H", 1.0, 0.3333, 0.3395], ["Ga", 0.0012, 0.5008, 0.0005], ["Ga", 0.1678, 0.8393, 0.0001], ["Ga", 0.9933, 0.9868, 0.0002], ["Ga", 0.1678, 0.3375, 0.9983], ["Ga", 0.3343, 0.6698, 0.0009], ["Ga", 0.3438, 0.1728, 0.9979], ["Ga", 0.4984, 0.5053, 0.0012], ["Ga", 0.6673, 0.8352, 0.9975], ["Ga", 0.5049, 0.0068, 0.0054], ["Ga", 0.6791, 0.3581, 0.9975], ["Ga", 0.8237, 0.6545, 0.9968], ["Ga", 0.841, 0.1616, 0.9978], ["N", 0.1693, 0.6711, 0.0127], ["N", 0.3385, 0.0063, 0.0143], ["N", 0.1679, 0.1652, 0.0101], ["N", 0.3309, 0.502, 0.0144], ["N", 0.5021, 0.8373, 0.0136], ["N", 0.5041, 0.339, 0.013], ["N", 0.6673, 0.6702, 0.0126], ["N", 0.8309, 0.9975, 0.0144], ["N", 0.6751, 0.1776, 0.0093], ["N", 0.8419, 0.5047, 0.016], ["N", 0.996, 0.8228, 0.014], ["N", 0.0006, 0.3313, 0.013], ["Ga", 0.1663, 0.6672, 0.0545], ["Ga", 0.3324, 0.0006, 0.0556], ["Ga", 0.1666, 0.1665, 0.0535], ["Ga", 0.3326, 0.4996, 0.0553], ["Ga", 0.5009, 0.8326, 0.0554], ["Ga", 0.5007, 0.3339, 0.0545], ["Ga", 0.6684, 0.668, 0.0543], ["Ga", 0.8326, 0.9994, 0.0549], ["Ga", 0.6706, 0.171, 0.0543], ["Ga", 0.8348, 0.5016, 0.0557], ["Ga", 0.9982, 0.8304, 0.0547], ["Ga", 0.0002, 0.3331, 0.0544], ["N", 0.0, 0.5, 0.0686], ["N", 0.1667, 0.8333, 0.0686], ["N", 0.0, 0.0, 0.0686], ["N", 0.1667, 0.3333, 0.0686], ["N", 0.3333, 0.6667, 0.0686], ["N", 0.3333, 0.1667, 0.0686], ["N", 0.5, 0.5, 0.0686], ["N", 0.6667, 0.8333, 0.0686], ["N", 0.5, 0.0, 0.0686], ["N", 0.6667, 0.3333, 0.0686], ["N", 0.8333, 0.6667, 0.0686], ["N", 0.8333, 0.1667, 0.0686], ["Ga", 0.0, 0.5, 0.1102], ["Ga", 0.1667, 0.8333, 0.1102], ["Ga", 0.0, 0.0, 0.1102], ["Ga", 0.1667, 0.3333, 0.1102], ["Ga", 0.3333, 0.6667, 0.1102], ["Ga", 0.3333, 0.1667, 0.1102], ["Ga", 0.5, 0.5, 0.1102], ["Ga", 0.6667, 0.8333, 0.1102], ["Ga", 0.5, 0.0, 0.1102], ["Ga", 0.6667, 0.3333, 0.1102], ["Ga", 0.8333, 0.6667, 0.1102], ["Ga", 0.8333, 0.1667, 0.1102], ["N", 0.1667, 0.6667, 0.1237], ["N", 0.3333, 1.0, 0.1237], ["N", 0.1667, 0.1667, 0.1237], ["N", 0.3333, 0.5, 0.1237], ["N", 0.5, 0.8333, 0.1237], ["N", 0.5, 0.3333, 0.1237], ["N", 0.6667, 0.6667, 0.1237], ["N", 0.8333, 1.0, 0.1237], ["N", 0.6667, 0.1667, 0.1237], ["N", 0.8333, 0.5, 0.1237], ["N", 0.0, 0.8333, 0.1237], ["N", 1.0, 0.3333, 0.1237], ["Ga", 0.1667, 0.6667, 0.1652], ["Ga", 0.3333, 1.0, 0.1652], ["Ga", 0.1667, 0.1667, 0.1652], ["Ga", 0.3333, 0.5, 0.1652], ["Ga", 0.5, 0.8333, 0.1652], ["Ga", 0.5, 0.3333, 0.1652], ["Ga", 0.6667, 0.6667, 0.1652], ["Ga", 0.8333, 1.0, 0.1652], ["Ga", 0.6667, 0.1667, 0.1652], ["Ga", 0.8333, 0.5, 0.1652], ["Ga", 0.0, 0.8333, 0.1652], ["Ga", 1.0, 0.3333, 0.1652], ["N", 0.0, 0.5, 0.1788], ["N", 0.1667, 0.8333, 0.1788], ["N", 0.0, 0.0, 0.1788], ["N", 0.1667, 0.3333, 0.1788], ["N", 0.3333, 0.6667, 0.1788], ["N", 0.3333, 0.1667, 0.1788], ["N", 0.5, 0.5, 0.1788], ["N", 0.6667, 0.8333, 0.1788], ["N", 0.5, 0.0, 0.1788], ["N", 0.6667, 0.3333, 0.1788], ["N", 0.8333, 0.6667, 0.1788], ["N", 0.8333, 0.1667, 0.1788], ["Ga", 0.0, 0.5, 0.2203], ["Ga", 0.1667, 0.8333, 0.2203], ["Ga", 0.0, 0.0, 0.2203], ["Ga", 0.1667, 0.3333, 0.2203], ["Ga", 0.3333, 0.6667, 0.2203], ["Ga", 0.3333, 0.1667, 0.2203], ["Ga", 0.5, 0.5, 0.2203], ["Ga", 0.6667, 0.8333, 0.2203], ["Ga", 0.5, 0.0, 0.2203], ["Ga", 0.6667, 0.3333, 0.2203], ["Ga", 0.8333, 0.6667, 0.2203], ["Ga", 0.8333, 0.1667, 0.2203], ["N", 0.1667, 0.6667, 0.2339], ["N", 0.3333, 1.0, 0.2339], ["N", 0.1667, 0.1667, 0.2339], ["N", 0.3333, 0.5, 0.2339], ["N", 0.5, 0.8333, 0.2339], ["N", 0.5, 0.3333, 0.2339], ["N", 0.6667, 0.6667, 0.2339], ["N", 0.8333, 1.0, 0.2339], ["N", 0.6667, 0.1667, 0.2339], ["N", 0.8333, 0.5, 0.2339], ["N", 0.0, 0.8333, 0.2339], ["N", 1.0, 0.3333, 0.2339], ["H", 0.3333, 1.0, 0.2555], ["H", 0.1667, 0.1667, 0.2555], ["H", 0.3333, 0.5, 0.2555], ["H", 0.5, 0.8333, 0.2555], ["H", 0.6667, 0.6667, 0.2555], ["H", 0.6667, 0.1667, 0.2555], ["H", 0.8333, 0.5, 0.2555], ["H", 0.0, 0.8333, 0.2555], ["H", 1.0, 0.3333, 0.2555], ["Mg", 0.0208, 0.8583, 0.8956], ["Ge", 0.761, 0.3927, 0.763], ["N", 0.374, 0.1084, 0.7845], ["Mg", 0.0013, 0.8286, 0.6602], ["O", 0.8507, 0.8719, 0.6767], ["O", 0.8325, 0.2094, 0.6304], ["Ge", 0.2336, 0.5534, 0.7098], ["Ge", 0.6305, 0.9544, 0.7764], ["O", 0.0824, 0.7483, 0.8682], ["O", 0.3326, 0.3849, 0.9181], ["O", 0.3606, 0.7771, 0.8653], ["O", 0.2066, 0.8416, 0.8138], ["O", 0.7434, 0.2379, 0.6798], ["Mg", 0.2652, 0.8521, 0.7145], ["Ge", 0.6461, 0.7329, 0.8455], ["O", 0.9803, 0.4815, 0.9619], ["Ge", 0.6785, 0.1948, 0.646], ["Mg", 0.5317, 0.405, 0.9383], ["O", 0.4396, 0.6499, 0.9147], ["O", 0.9088, 0.6465, 0.8194], ["O", 0.4963, 0.5077, 0.6327], ["Ge", 0.1769, 0.2316, 0.9084], ["Ge", 0.837, 0.0079, 0.7003], ["O", 0.6499, 0.9377, 0.6981], ["O", 0.1821, 0.8888, 0.9631], ["O", 0.6119, 0.084, 0.759], ["O", 0.7806, 0.1737, 0.8701], ["O", 0.7008, 0.9002, 0.8577], ["O", 0.1732, 0.393, 0.9602], ["O", 0.9598, 0.4553, 0.8717], ["O", 0.8452, 0.1491, 0.7241], ["O", 0.23, 0.4547, 0.8635], ["O", 0.5764, 0.678, 0.6839], ["N", 0.1788, 0.3112, 0.6402], ["Ge", 0.8368, 0.962, 0.945], ["O", 0.6202, 0.5567, 0.761], ["Ge", 0.1622, 0.6389, 0.6461], ["O", 0.4024, 0.3819, 0.6853], ["O", 0.5473, 0.9165, 0.8089], ["O", 0.4769, 0.6159, 0.8584], ["Ge", 0.1977, 0.9493, 0.7813], ["O", 0.1284, 0.6231, 0.7224], ["Ge", 0.3666, 0.3549, 0.6486], ["O", 0.1471, 0.5368, 0.6755], ["Mg", 0.858, 0.0477, 0.8794], ["O", 0.888, 0.1365, 0.9601], ["O", 0.8947, 0.3452, 0.7632], ["Mg", 0.9812, 0.319, 0.9387], ["Ge", 0.135, 0.426, 0.7933], ["O", 0.3573, 0.6776, 0.9612], ["O", 0.6423, 0.8249, 0.6339], ["O", 0.3855, 0.7846, 0.6935], ["O", 0.539, 0.0229, 0.636], ["N", 0.6542, 0.8607, 0.9574], ["Ge", 0.3373, 0.6201, 0.879], ["O", 0.0811, 0.2701, 0.7713], ["O", 0.0349, 0.9286, 0.8548], ["Ge", 0.1208, 0.1097, 0.8458], ["Ge", 0.904, 0.1921, 0.7591], ["Ge", 0.3357, 0.5118, 0.9432], ["O", 0.8806, 0.9422, 0.9104], ["O", 0.7174, 0.3742, 0.8574], ["Ge", 0.0578, 0.6139, 0.8906], ["O", 0.4702, 0.5062, 0.9628], ["O", 0.249, 0.2021, 0.8208], ["Mg", 0.3782, 0.9414, 0.887], ["Ge", 0.2574, 0.2973, 0.7093], ["O", 0.6141, 0.4271, 0.903], ["Ge", 0.0828, 0.1389, 0.6583], ["Ge", 0.0727, 0.6338, 0.7566], ["Mg", 0.7452, 0.6079, 0.793], ["O", 0.7335, 0.6522, 0.8631], ["O", 0.0934, 0.8527, 0.6988], ["Ge", 0.7054, 0.744, 0.6575], ["O", 0.8945, 0.579, 0.7577], ["Mg", 0.6517, 0.1382, 0.7147], ["O", 0.1295, 0.7784, 0.6375], ["Ge", 0.0446, 0.8069, 0.8297], ["Mg", 0.6384, 0.0314, 0.8445], ["Mg", 0.445, 0.1928, 0.8269], ["Mg", 0.3559, 0.4302, 0.837], ["Ge", 0.7847, 0.3188, 0.8857], ["O", 0.332, 0.7033, 0.6324], ["N", 0.6226, 0.3046, 0.7374], ["O", 0.8128, 0.692, 0.6377], ["O", 0.3554, 0.2008, 0.6351], ["Mg", 0.3743, 0.8656, 0.8289], ["O", 0.1666, 0.5846, 0.7785], ["O", 0.9505, 0.6377, 0.9165], ["O", 0.0301, 0.2496, 0.9037], ["N", 0.8046, 0.3274, 0.9227], ["Mg", 0.0329, 0.3311, 0.8595], ["O", 0.4224, 0.0405, 0.7214], ["Ge", 0.5184, 0.7591, 0.7131], ["O", 0.574, 0.8128, 0.7528], ["O", 0.4662, 0.0492, 0.8502], ["Mg", 0.8735, 0.4566, 0.8267], ["O", 0.8129, 0.0521, 0.7825], ["O", 0.0463, 0.921, 0.8003], ["O", 0.6529, 0.3242, 0.6318], ["O", 0.3441, 0.3089, 0.7404], ["O", 0.3957, 0.1773, 0.959], ["O", 0.7187, 0.3976, 0.7983], ["O", 0.4971, 0.3803, 0.8431], ["O", 0.1414, 0.3645, 0.71], ["Mg", 0.491, 0.6147, 0.7728], ["O", 0.3092, 0.4624, 0.7976], ["Mg", 0.9646, 0.3312, 0.6636], ["Ge", 0.0788, 0.9813, 0.718], ["O", 0.9876, 0.1448, 0.8477], ["Ge", 0.2491, 0.0327, 0.9409], ["N", 0.3912, 0.5895, 0.7277], ["O", 0.0175, 0.4919, 0.6314], ["O", 0.0388, 0.997, 0.6348], ["O", 0.1436, 0.1126, 0.9367], ["O", 0.2234, 0.1782, 0.8775], ["Ge", 0.6284, 0.4683, 0.8678], ["Ge", 0.4795, 0.1383, 0.753], ["Ge", 0.8481, 0.4888, 0.9404], ["O", 0.6387, 0.6957, 0.8096], ["O", 0.4767, 0.9327, 0.9212], ["O", 0.9124, 0.891, 0.9673], ["O", 0.1948, 0.6014, 0.9055], ["O", 0.18, 0.8182, 0.7563], ["N", 0.7243, 0.4951, 0.9653], ["N", 0.1601, 0.1273, 0.6922], ["Ge", 0.4967, 0.8076, 0.9372], ["O", 0.2316, 0.9597, 0.9076], ["O", 0.0156, 0.3936, 0.8201], ["Mg", 0.5408, 0.4379, 0.7301], ["Mg", 0.2456, 0.2257, 0.7764], ["Mg", 0.4963, 0.8455, 0.6569], ["O", 0.9306, 0.135, 0.6726], ["O", 0.9127, 0.9566, 0.7273], ["O", 0.158, 0.0399, 0.751]]}, "definitions": "The barrier for holes is the channel's valence edge less the insulator's, and that for electrons is the insulator's conduction edge less the channel's. By our own rule, the glass's valence edge passes over one filled level for every 20 anions, which in oxides usually puts it 0.2 to 0.7 eV under the highest, and with nitrogen can put it further. Its conduction edge passes over up to as many empty levels that are spread over fewer than ten atoms.", "run_times": ["r²SCAN and HSE06 on the channel's crystal (4 atoms): 11 s on 16 vCPUs (Intel Xeon).", "melt, quench and vibrations of the glass with PET-MAD, 6 runs (121 atoms): 3,193 to 3,471 s each on 4 vCPUs (AMD EPYC).", "r²SCAN relaxation of the glass in the DFT code, 6 runs (121 atoms): 292 to 993 s each on 16 vCPUs (AMD EPYC, Intel Xeon).", "levels of the glass in the DFT code, once with HSE06 and twice with dielectric-dependent PBE0, 6 runs (121 atoms): 410 to 2,894 s each on 16 vCPUs (AMD EPYC, Intel Xeon).", "melt and quench of the insulator on the channel with PET-MAD, 10 runs (303 atoms): 1,592 to 7,774 s each on 16 vCPUs (AMD EPYC).", "r²SCAN relaxation of the stack in the DFT code, 10 runs (393 atoms): 361 to 806 s each on 16 vCPUs (AMD EPYC, Intel Xeon)."]}